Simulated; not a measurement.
{"formula": "Ba2Ir2ZnSn3", "space_group": "Cm", "property": "electric field gradients and quadrupole couplings", "method": {"name": "r²SCAN", "program": "dft", "known_error": "These runs use's own PAW data, which differ from the ground state's."}, "notes": ["The gradients are for atoms at rest. Vzz is the tensor's principal value of largest size. A coupling is the size of eQVzz/h, for the isotope's tabulated quadrupole moment Q (Stone, IAEA, INDC(NDS)-0833, 2021). A site's number counts its element's sites in the structure's order.", "Spin–orbit coupling is left out, which can move the gradients at and beside Ir and Sn. In our tests it moved some heavy elements' by next to nothing, and Bi's in Bi₂Se₃ by over half."], "caution": "Some of these results are doubtful; see the notes after them.", "structure": {"cell": {"a": 12.279, "b": 4.413, "c": 7.671, "beta": 90.27}, "sites": [["Ba", "2a", 0, 0, 0], ["Ba", "2a", 0.1051, 0, 0.5101], ["Ir", "2a", 0.262, 0, -0.0001], ["Ir", "2a", 0.8274, 0, 0.4965], ["Zn", "2a", 0.7441, 0, 0.8101], ["Sn", "2a", 0.3763, 0, 0.7], ["Sn", "2a", 0.3827, 0, 0.3047], ["Sn", "2a", 0.7158, 0, 0.1858]], "relaxed_in": "r²SCAN", "starting_structure": "a calculated one from the Open Quantum Materials Database"}, "values": {"sites": {"Ba1": {"Vzz_1e21_V_per_m2": -10.9, "asymmetry": 0.9, "isotope": "137Ba", "quadrupole_coupling_size_MHz": 62.3, "highest_NQR_line_MHz": 35.1}, "Ba2": {"Vzz_1e21_V_per_m2": -14.6, "asymmetry": 0.72, "isotope": "137Ba", "quadrupole_coupling_size_MHz": 83.5, "highest_NQR_line_MHz": 45.3}, "Ir1": {"Vzz_1e21_V_per_m2": 19.0, "asymmetry": 0.21, "Vzz_axis": "at 81° to its shortest bond (to Zn)", "isotope": "191Ir", "quadrupole_coupling_size_MHz": 376, "highest_NQR_line_MHz": 189}, "Ir2": {"Vzz_1e21_V_per_m2": 16.5, "asymmetry": 0.54, "Vzz_axis": "along a", "isotope": "191Ir", "quadrupole_coupling_size_MHz": 325, "highest_NQR_line_MHz": 170}, "Zn": {"Vzz_1e21_V_per_m2": 10.1, "asymmetry": 0.1, "isotope": "67Zn", "quadrupole_coupling_size_MHz": 29.9, "highest_NQR_line_MHz": 8.96}, "Sn1": {"Vzz_1e21_V_per_m2": 5.26, "asymmetry": 0.85}, "Sn2": {"Vzz_1e21_V_per_m2": 10.5, "asymmetry": 0.66}, "Sn3": {"Vzz_1e21_V_per_m2": 14.4, "asymmetry": 0.11}}}, "ground_state": {"method": "r²SCAN", "program": "dft", "energy_above_hull_meV_per_atom": 40, "magnetic_order": "none"}, "notes_on_the_results": {"notes": ["By Löwdin's projections in the DFT code, Ir1's d orbitals hold 8.33 electrons, and dxy + dx²−y² − (dxz + dyz)/2 − dz² is −0.09, with z along the axis of Vzz; Ir2's d orbitals hold 8.28 electrons, and dxy + dx²−y² − (dxz + dyz)/2 − dz² is −0.16, with z along the axis of Vzz. These counts move charge from anions to cations, so they compare only between sites with like neighbours, and to about 0.03 electron. A positive imbalance makes Vzz more positive, but uneven p orbitals, which aren't counted, often outweigh it.", "The gradient at Ir1 and Ir2 is less sure than the known error says.", "At Ba1, Ba2, Zn, Sn1, Sn2 and Sn3, a coarser mesh of k-points may change the gradient by up to a quarter, or by 0.04 × 10²¹ V/m² where it is small.", "Where the asymmetry is near 1, Vzz's sign and axis say little."]}, "run_times": {"this_property": ["r²SCAN single point with electric field gradients (8 atoms, 1,920 k-points): 28 s on 16 vCPUs (AMD EPYC).", "r²SCAN single point with electric field gradients on a coarser k-mesh as a check (8 atoms, 960 k-points): 68 s on 4 vCPUs (Intel Xeon).", "r²SCAN single point (8 atoms, 480 k-points): 31 s on 16 vCPUs (AMD EPYC).", "Together these used 20 vCPU-minutes."]}}